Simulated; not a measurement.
{"material": "amorphous B₈₀H₂₀ at 1.748 g/cm³", "nominal_atomic_percent": {"B": 80.0, "H": 20.0}, "how_its_cells_were_made": "Learned potentials (NEPs) cooled 6 melts of about 115 atoms (starting temperature 2100 to 2300 K) at 4.7 to 20 K/ps, at the stated density. Of several coolings of each, the amorphous one of lowest energy was annealed by the learned potential PET-MAD. The amorphous ones were 6 from NEP89. VASP, in r²SCAN+rVV10 without spin, then relaxed each glass's atoms at 0 K. Springs hindered gas molecules from forming while it was hot. The density is an input. So fast a quench leaves far more dangling bonds than a real film has, and the composition may really crystallise or unmix.", "caution": "Some of these results are doubtful; see the notes after them.", "cell": "Number 5 of 6. One cell's values scatter about the glass's.", "atoms_in_the_cell": {"B": 93, "H": 23}, "structure": {"method": "A learned potential's quench, last relaxed in r²SCAN+rVV10 by our DFT code.", "cubic_cell_side_angstrom": 9.923, "positions_angstrom": {"B": [[2.02, 9.82, 1.05], [3.6, 3.68, 5.17], [3.93, 7.62, 7.51], [7.85, 4.1, 6.59], [5.16, 2.75, 5.25], [2.54, 8.72, 7.88], [1.79, 5.56, 1.17], [9.25, 1.88, 4.48], [1.15, 6.83, 4.02], [0.55, 8.69, 1.32], [6.96, 1.53, 2.82], [4.68, 3.57, 3.69], [4.05, 5.86, 7.57], [3.27, 0.43, 0.21], [0.93, 2.9, 9.71], [7.53, 9.73, 0.41], [3.47, 1.99, 7.77], [0.29, 3.86, 6.31], [2.35, 2.42, 4.83], [2.85, 6.73, 8.74], [3.13, 5.03, 6.17], [8.07, 3.63, 0.51], [3.72, 3.49, 0.49], [8.89, 0.86, 0.56], [2.68, 7.71, 4.47], [8.93, 1.42, 7.22], [9.79, 0.3, 1.97], [9.25, 7.49, 1.2], [7.92, 1.26, 5.8], [4.4, 1.0, 8.96], [7.57, 2.25, 4.31], [1.07, 5.74, 2.71], [2.81, 0.47, 8.44], [8.95, 3.11, 1.98], [5.43, 1.9, 3.71], [9.68, 8.03, 4.28], [6.78, 2.86, 5.72], [3.7, 2.1, 6.04], [7.77, 3.98, 4.79], [8.13, 8.15, 9.79], [0.75, 6.74, 6.84], [0.37, 9.88, 0.16], [1.14, 7.62, 8.43], [0.44, 9.31, 5.46], [1.21, 8.41, 6.75], [8.56, 1.76, 2.96], [2.95, 3.39, 3.46], [8.88, 9.62, 9.2], [0.0, 8.24, 9.58], [4.52, 2.74, 9.07], [2.88, 3.45, 8.79], [2.64, 1.56, 3.36], [9.49, 7.92, 6.14], [1.26, 5.86, 8.32], [5.53, 1.69, 1.98], [1.87, 4.22, 2.42], [2.24, 9.28, 5.32], [7.54, 2.39, 7.2], [9.63, 3.62, 4.54], [9.75, 6.46, 5.23], [0.74, 2.45, 5.29], [2.85, 7.97, 6.22], [2.01, 6.37, 5.55], [0.53, 2.2, 7.04], [3.06, 0.8, 4.94], [1.75, 1.99, 8.25], [3.97, 2.26, 2.49], [9.06, 3.15, 7.62], [8.44, 4.77, 1.77], [0.85, 2.82, 1.59], [4.78, 1.0, 5.13], [7.68, 8.38, 1.59], [3.93, 6.61, 5.98], [0.63, 4.99, 9.66], [3.03, 6.56, 0.51], [0.02, 4.29, 2.7], [4.14, 0.64, 3.5], [9.32, 3.66, 9.18], [1.31, 8.66, 3.99], [1.37, 9.63, 2.64], [8.82, 5.12, 0.07], [1.99, 3.91, 0.64], [9.06, 4.92, 5.39], [9.82, 5.85, 1.33], [9.09, 8.59, 2.65], [9.81, 0.96, 5.8], [9.29, 2.44, 0.44], [1.41, 5.08, 6.73], [2.68, 4.9, 7.93], [8.07, 0.19, 2.07], [4.42, 1.82, 0.71], [1.34, 1.29, 2.23], [1.63, 0.97, 9.64]], "H": [[5.12, 5.47, 7.91], [6.77, 2.17, 8.06], [4.36, 9.55, 2.91], [6.49, 0.18, 0.04], [5.32, 0.32, 8.66], [5.3, 4.45, 3.2], [4.87, 6.7, 5.26], [5.45, 0.18, 5.65], [8.21, 5.85, 9.3], [4.94, 8.22, 7.72], [8.53, 8.12, 6.82], [3.59, 7.58, 3.73], [6.94, 3.33, 0.31], [7.3, 4.96, 7.2], [4.37, 4.38, 0.94], [5.48, 3.32, 8.73], [7.41, 7.51, 9.11], [7.4, 0.2, 5.66], [7.59, 5.34, 2.36], [6.72, 7.82, 2.02], [7.23, 4.76, 4.07], [8.78, 0.24, 8.0], [3.95, 6.97, 1.17]]}}, "density": {"method": "It's an input.", "g_per_cm3": 1.75}, "pressure": {"method": "The static pressure at that density, in r²SCAN+rVV10 by our DFT code.", "known_error": "It was within 1.5 GPa of VASP's in 19 films. It depends on the quench, and isn't a prediction of a deposited film's stress.", "gpa": -0.9}, "thermal_conductivity": {"method": "Calculated by the harmonic theory of Allen and Feldman, in r²SCAN+rVV10 without spin, by our plane-wave PAW DFT code. That relaxed the cell's atoms again at its volume, to 0.003 eV/Å, and found its force constants by perturbation theory, at 500 eV and the k-point (¼, ¼, ¼). They were interpolated to 4×4×4 wavevectors, with the long-ranged forces of the Born charges. A mode's diffusivity sums its couplings to the others by the heat flux, and we gave that sum's delta function a Gaussian's standard deviation of 2 meV, which is four spacings of the lower half of the modes. The modes have Bose–Einstein statistics, and the structure is frozen at every temperature. Anharmonicity, the long free paths of sound waves, any electrons' heat and a film's interfaces are left out.", "known_error": "It failed its check, and can read far too low. For 17 films of silicon nitride, silicon and carbon at room temperature, it gave a median 0.7 of the measured value, and 0.4 to 1.0 for eight in ten. It told them apart no better than one constant does. Hydrogenated silicon came out at a third of the measured value, and a bulk diamond-like carbon at under a tenth. Three carbon films read 0.8 to 1.5 at room temperature, and 0.4 to 0.9 at 100 K.", "cautions": ["Some of these results are doubtful; see the notes after them."], "at_300_k_w_per_m_k": 0.863, "along_x_y_and_z_at_300_k_w_per_m_k": [0.562, 0.958, 1.07], "by_temperature_w_per_m_k": {"100 K": 0.327, "150 K": 0.499, "200 K": 0.645, "250 K": 0.766, "300 K": 0.863, "400 K": 0.997, "500 K": 1.08, "600 K": 1.13}, "notes_on_the_results": {"cautions": ["In this cell, halving or doubling the Gaussian changes the value at 300 K by 13%.", "In this cell, halving or doubling the Gaussian changes the value at 100 K by 33%."]}}, "dielectric_response": {"method": "Perturbation theory in r²SCAN+rVV10 by our DFT code, on a shifted 2×2×2 mesh, with the ions' part from the harmonic modes at Γ. One soft mode can dominate that part in a cell.", "known_error": "These weren't checked against measurements, and defect levels in a quenched cell's gap can inflate them. In 16 cells the electronic constant was a median 7% above that of a method in VASP, and the static one 11%.", "electronic_dielectric_constant": 8.78, "static_dielectric_constant": 10.5, "mean_born_charges_e": {"B": 0.06, "H": -0.23}}, "notes_on_the_results": {"caution": ["Some or all of this glass's cells have partly unmixed, into domains about as wide as a cell. So the values can depend on the cell's size, and needn't be a uniform glass's."]}, "run_times": ["r²SCAN+rVV10 relaxation, perturbation theory with a field and Allen–Feldman sums in our DFT code (116 atoms): 441 s on 16 vCPUs (AMD EPYC)."]}